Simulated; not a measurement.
{"formula": "Bi3ScO6", "space_group": "R-3", "property": "dielectric response", "method": {"name": "r²SCAN perturbation theory, at 0 K", "program": "dft", "known_error": "In our tests of r²SCAN on salts of Pb or Bi, without spin–orbit coupling, the static permittivity was typically 17% from the measured one and up to 68% (12 crystals), and no electronic permittivity under 10 was compared with a measurement."}, "notes": ["The indices and the reflectance, at normal incidence, hold well below the gap and above the vibrations, and the polarisability is by Clausius and Mossotti's relation. A single permittivity is a mean over directions, and the single index and the reflectance follow from the mean electronic permittivity. The principal indices are listed lowest first, and the birefringence is their spread.", "Tensors have x along a and y in the plane of a and b, and a Born tensor is that of the atom at its site's listed position, with a row for each direction of the field. An element's sites are numbered in the structure's order.", "The listed frequencies are harmonic, at Γ and transverse, with each degenerate set given once. Stability away from Γ wasn't calculated.", "The remaining notes are on the crystal's structure and ground state.", "With spin–orbit coupling a gap in r²SCAN is usually too narrow, so it needn't be nearer the real one than the gap without."], "values": {"static_permittivity": 30.6, "electronic_permittivity": 5.44, "ionic_permittivity": 25.1, "refractive_index": 2.33, "principal_refractive_indices": [2.261, 2.368, 2.368], "birefringence": 0.107, "reflectance_below_the_gap": 0.16, "electronic_polarisability_Å3_per_formula_unit": 22.9, "static_permittivity_tensor": [[36.3, 0, 0], [0, 36.3, 0], [0, 0, 19.0]], "electronic_permittivity_tensor": [[5.61, 0, 0], [0, 5.61, 0], [0, 0, 5.11]], "born_charges_e": [{"site": "Bi", "mean": 4.13, "tensor": [[4.37, 0.04, 0.11], [0.16, 4.22, 1.01], [0.34, 0.24, 3.81]]}, {"site": "Sc1", "mean": 3.88, "tensor": [[3.2, 0, 0], [0, 3.2, 0], [0, 0, 5.23]]}, {"site": "Sc2", "mean": 4.5, "tensor": [[4.86, 0.24, 0], [-0.24, 4.86, 0], [0, 0, 3.78]]}, {"site": "O1", "mean": -2.88, "tensor": [[-3.59, -0.4, -0.34], [-0.18, -3.12, 0.25], [-0.37, 0.25, -1.94]]}, {"site": "O2", "mean": -2.65, "tensor": [[-1.83, -0.22, -0.18], [-0.47, -2.74, 0.1], [-0.29, 0.57, -3.37]]}], "infrared_active_frequencies_cm-1": [51, 52, 89, 93, 141, 159, 185, 223, 233, 245, 275, 300, 304, 344, 361, 380, 416, 426, 488, 551], "permittivity_that_each_adds": [1.91, 0.93, 0.95, 0.0, 10.4, 0.79, 1.83, 0.76, 1.69, 0.31, 0.3, 0.57, 2.26, 0.45, 1.01, 0.08, 0.07, 0.0, 0.69, 0.17], "other_optical_frequencies_cm-1": [67, 76, 99, 110, 136, 140, 187, 194, 239, 274, 294, 315, 355, 378, 452, 532, 547, 633], "highest_polar_longitudinal_frequency_cm-1": 631}, "structure": {"cell": {"a": 10.219, "c": 10.647}, "sites": [["Bi", "18f", 0.0488, 0.2577, 0.2023], ["Sc", "3a", 0, 0, 0], ["Sc", "3b", 0, 0, 0.5], ["O", "18f", 0.0213, 0.1723, 0.8767], ["O", "18f", 0.0533, 0.1965, 0.3928]], "relaxed_in": "r²SCAN", "starting_structure": "a calculated one from the Alexandria database"}, "ground_state": {"method": "r²SCAN", "program": "dft", "energy_above_hull_meV_per_atom": 59, "magnetic_order": "none"}, "notes_on_the_results": {"notes": ["Of the 25.1 that the ions add to the mean permittivity, 10.4 comes from the vibration at 141 cm⁻¹ (kinetic energy 72% O, 16% Sc and 13% Bi) and 2.26 from that at 304 cm⁻¹ (54% Sc and 42% O). The lowest vibration that adds 0.1 or more is at 51 cm⁻¹ (86% Bi), and adds 1.91. The polar vibrations' mean frequency, weighted by what each adds and taken over inverse squares, is 115 cm⁻¹.", "The lowest optical vibration's kinetic energy is 86% Bi, and the highest one's 99% O.", "The structure's symmetry forbids piezoelectricity.", "The remaining notes are on the crystal's structure and ground state.", "Without spin–orbit coupling, a wide gap in r²SCAN of an oxide of Bi is typically within about 10% of the measured edge of absorption."]}, "run_times": {"this_property": ["r²SCAN DFPT Γ-point phonons, permittivity and Born charges with their ground state (20 atoms, 54 k-points, further k-points of its own for the field's response): 67 s on 16 vCPUs (AMD EPYC)."]}}